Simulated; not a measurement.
{"formula": "NpFe2", "space_group": "Fd-3m", "property": "orbital make-up of the electronic states", "method": {"name": "r²SCAN, with Löwdin's projections of the states", "program": "our DFT code", "known_error": "In our tests on 61 crystals, our DFT code and VASP agreed within 0.05 eV on a centre and 1 point on a share nine times in ten, but another choice of orbitals often changes a share by 10 to 60% of itself, and typically moves a centre by 0.1 eV, or by 0.3 for an early metal's d and 0.7 for a metal's p."}, "notes": ["Our DFT code projects the states on free atoms' orbitals, made orthogonal by Löwdin's method, and our own script averages over energy, so counts and shares are approximate.", "A shell's centre is the mean energy of the middle 80% of its filled states, over all its element's atoms, and its marks are the means around their 10% and 90% points. Its count includes its share of the bonds, so a formally empty shell has one too.", "Energies are from the Fermi level, and states are counted down to −12 eV, or −17 for Np 6d. A shell may have gaps between its marks, so its centre is a mean and needn't be a level. Weight in a distant band can pull a mark far out, and the centre too.", "In reality the 5f states of Np are much changed by spin–orbit coupling and by correlation, which are left out, so their figures are only a rough guide.", "Densities of states are of both spins, and are converged to about 5%, except beside narrow peaks and in dips. Those at the Fermi level are averaged over about 0.1 eV, so beside a steep edge they take in its tail.", "The rest of the states lies in shells that aren't named, such as most elements' outer s, or in no orbital, as between the atoms. Most metals' empty p shells aren't projected on, so their neighbours' counts and shares take in part of that weight.", "The d shell of Np is wide enough to take in part of the neighbours' states, so its weight in the filled states and at the Fermi level can be too high.", "The remaining notes are on the crystal's structure and ground state.", "r²SCAN puts the magnetic metals Cr, Fe and Co too low in energy beside many of their compounds, so one that has been made can seem unstable, most of all where that element is among its competing phases.", "A partly filled 5f shell has several states in r²SCAN, and a calculation can end in one that is up to 0.1 eV per atom above the lowest, with another gap and another ranking of the magnetic orders. In our tests, r²SCAN's volumes for metals with moments on uranium, plutonium or americium ran from 6% too small to 15% too large.", "The ground state's moments on neptunium are the spins alone, without the orbital moments that spin–orbit coupling brings. The real moments on neptunium, and their order, may be quite different, and in many such metals they vanish.", "DFT can miss strong correlation in the 5f bands of neptunium, so the real states at the Fermi level may be quite different.", "r²SCAN can give a metal moments that are too large, or that the real one lacks, and can choose the wrong order."], "values": {"filled_shells": {"Np 6d": {"electrons_per_atom": 2.9, "centre_eV": -2.8, "lower_mark_eV": -4.9, "upper_mark_eV": -0.8}, "Np 5f": {"electrons_per_atom": 4.1, "centre_eV": -1.11, "lower_mark_eV": -2.3, "upper_mark_eV": -0.2}, "Fe 3d": {"electrons_per_atom": 6.7, "centre_eV": -2.65, "lower_mark_eV": -4.2, "upper_mark_eV": -0.9}}, "states_at_the_fermi_level_per_eV_per_atom": 1.4, "mean_states_per_eV_per_atom_in_ranges_from_the_fermi_level": {"−1.5 to 0 eV": 1.41, "−0.3 to 0 eV": 1.4, "0 to 0.3 eV": 1.29, "0 to 1.5 eV": 1.65}, "shares_at_the_fermi_level_percent": {"Np 5f": 43, "Fe 3d": 39, "Np 6d": 9, "the rest": 9}, "states_at_the_fermi_level_per_eV_per_atom_of_its_element": {"Np 6d": 0.4, "Np 5f": 1.8, "Fe 3d": 0.82}}, "structure": {"origin_choice": 2, "cell": {"a": 7.228}, "sites": [["Np", "8a", 0.125, 0.125, 0.125], ["Fe", "16d", 0.5, 0.5, 0.5]], "relaxed_in": "r²SCAN", "starting_structure": "a calculated one from the Materials Project"}, "ground_state": {"method": "r²SCAN", "program": "our DFT code", "energy_above_hull_meV_per_atom": 16, "magnetic_order": "ferrimagnetic"}, "notes_on_the_results": {"notes": ["Within 1.5 eV of the Fermi level the density of states, per eV and atom and averaged over about 0.1 eV, is highest (2.74) at +0.90 eV. Within 1.5 eV of the Fermi level it is lowest (1.09) at +0.55 eV."]}, "run_times": {"this_property": ["Our DFT code, r²SCAN single point with density of states (6 atoms, 9×9×9 k-mesh, 16×16×16 k-mesh for the density of states, spin-polarised): 45 s on 4 vCPUs (AMD EPYC)."]}}